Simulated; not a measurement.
{"material": "In(101) on Ti₅Si₃(10−10) (Mn₅Si₃ structure)", "family": "metal films on silicides and a germanide", "design": {"metal": "In(101)", "substrate": "Ti5Si3(10-10)"}, "interface": "In(101) on Ti₅Si₃(10−10) (Mn₅Si₃ structure)", "metal_structure": "body-centred tetragonal", "model": "A clean film on a clean face, at 0 K. It is strained to a common cell with at least six of its atoms to a layer, and never to a smaller one or a multiple of that, even where the two lattices match, so it usually meets the face at many different sites. The work of adhesion is the work to part them, or twice the metal's surface energy if that is less. The contact angle follows from it by the Young–Dupré equation.", "method": "r²SCAN+rVV10 with PAW at 450 eV, in the DFT code. The learned potential PET-MAD searched for the face's reconstruction and the film's placing, and DFT relaxed the lowest that it found, with the ceramic's lower half held and the film's outer layers rigid. There is no dipole correction. Each material's crystal and surface energy, and an insulator's band edges, were calculated once beforehand, and aren't among this design's timed runs.", "check_against_measurements": {"summary": "No measurement of wetting was found for these crystals, so the values are unchecked. On insulating oxides and halides, the same method's changes were 0.73 J/m² off, against 0.84 for predicting none.", "properties": {}}, "known_limit": "The work to part is the strained film's, while the metal's surface energy is the unstrained one. The contact angle, the cap on the work of adhesion and any interface energy therefore mix the two, and may be biased where the strain changes the film's area by over 5%, as it does in this cell. The size of that bias wasn't calculated.", "caution": "Some of these results are doubtful; see the notes after them.", "work_of_adhesion_J_per_m2": 1.03, "work_to_part_J_per_m2": 1.82, "work_to_part_before_sides_relax_J_per_m2": 2.05, "work_to_part_by_PET_MAD_J_per_m2": 1.57, "contact_angle_degrees": 0, "metal_surface_energy_J_per_m2": 0.52, "ceramic_surface_energy_mean_of_both_faces_J_per_m2": 2.5, "first_layer_above_highest_ceramic_atom_angstrom": 2.05, "first_layer_to_nearest_ceramic_atom": {"In–Si": {"least_angstrom": 2.66, "mean_angstrom": 2.98}, "In–Ti": {"least_angstrom": 2.79, "mean_angstrom": 3.0}}, "in_the_top_angstrom_of_a_cell_of_the_bare_face": "2 Si and 4 Ti", "area_angstrom2": 113.7, "film_principal_strains": [0.0615, 0.0252], "angle_as_laid_between_film_shortest_in_plane_bond_and_face_shortest_repeat_degrees": 82.2, "k_mesh": [3, 2, 1], "crystals": ["Ti₅Si₃ is indexed in P63/mcm, with a = 7.432 Å, c = 5.100 Å, as DFT relaxed it. It started from the Crystallography Open Database's entry 1541130, which PET-MAD relaxed first."], "structure_relaxed_by_PET_MAD": {"cell_angstrom": [[-7.432, 5.1, 0.0], [-7.432, -10.201, 0.0], [0.0, 0.0, 32.446]], "elements": ["Si", "Si", "Si", "Si", "Si", "Si", "Ti", "Ti", "Ti", "Ti", "Ti", "Ti", "Ti", "Ti", "Ti", "Ti", "Ti", "Ti", "Si", "Si", "Si", "Ti", "Ti", "Ti", "Ti", "Ti", "Ti", "Si", "Si", "Si", "Ti", "Ti", "Ti", "Ti", "Ti", "Ti", "Ti", "Ti", "Ti", "Ti", "Ti", "Ti", "Si", "Si", "Si", "Si", "Si", "Si", "Si", "Si", "Si", "Si", "Si", "Si", "Ti", "Ti", "Ti", "Ti", "Ti", "Ti", "Ti", "Ti", "Ti", "Ti", "Ti", "Ti", "Si", "Si", "Si", "Ti", "Ti", "Ti", "Ti", "Ti", "Ti", "Si", "Si", "Si", "Ti", "Ti", "Ti", "Ti", "Ti", "Ti", "Ti", "Ti", "Ti", "Ti", "Ti", "Ti", "Si", "Si", "Si", "Si", "Si", "Si", "In", "In", "In", "In", "In", "In", "In", "In", "In", "In", "In", "In", "In", "In", "In", "In", "In", "In", "In", "In", "In", "In", "In", "In", "In", "In", "In", "In", "In", "In", "In", "In", "In", "In", "In", "In", "In", "In", "In", "In", "In", "In", "In", "In"], "positions_angstrom": [[-13.401, -3.827, 5.5], [-5.969, 1.273, 5.5], [-5.969, -3.827, 5.5], [-8.896, -1.276, 5.5], [-8.896, -6.376, 5.5], [-1.464, -1.276, 5.5], [-11.148, -5.102, 5.896], [-3.716, -0.001, 5.896], [-11.148, -0.001, 5.896], [-11.15, -2.551, 5.88], [-3.718, 2.549, 5.88], [-3.718, -2.551, 5.88], [-6.492, -6.379, 6.388], [-6.492, 3.821, 6.388], [-6.492, -1.279, 6.388], [-8.374, -3.824, 6.388], [-8.374, -8.924, 6.388], [-8.374, 1.277, 6.388], [-11.969, -1.28, 8.013], [-11.969, -6.38, 8.013], [-4.537, -1.28, 8.013], [-13.01, -3.828, 8.05], [-5.578, 1.273, 8.05], [-5.578, -3.828, 8.05], [-9.289, -1.273, 8.05], [-9.289, -6.374, 8.05], [-1.857, -1.273, 8.05], [-10.329, -3.822, 8.013], [-2.897, 1.278, 8.013], [-2.897, -3.822, 8.013], [-8.357, -3.824, 9.636], [-8.357, -8.924, 9.636], [-8.357, 1.276, 9.636], [-6.508, -6.376, 9.636], [-6.508, 3.825, 9.636], [-6.508, -1.275, 9.636], [-11.148, -5.1, 10.157], [-3.716, -0.0, 10.157], [-3.716, -5.1, 10.157], [-11.148, -2.55, 10.16], [-3.716, 2.55, 10.16], [-3.716, -2.55, 10.16], [-8.889, -1.275, 10.553], [-8.889, -6.375, 10.553], [-1.457, -1.275, 10.553], [-13.406, -3.825, 10.553], [-5.974, 1.275, 10.553], [-5.974, -3.825, 10.553], [-9.694, -3.822, 11.932], [-2.268, 1.276, 11.934], [-9.693, 1.28, 11.939], [-5.175, -6.374, 11.932], [-12.606, -6.371, 11.933], [-5.163, -1.267, 11.942], [-7.432, -5.096, 12.344], [-0.006, -0.001, 12.341], [-7.43, 0.011, 12.343], [-7.427, -2.544, 12.337], [-7.435, -7.652, 12.354], [-7.435, 2.559, 12.338], [-10.225, -1.276, 12.851], [-10.231, -6.376, 12.852], [-2.773, -1.272, 12.881], [-12.077, -3.822, 12.857], [-4.654, 1.281, 12.868], [-4.637, -3.823, 12.854], [-8.261, -1.265, 14.474], [-8.28, -6.36, 14.486], [-8.216, 3.818, 14.538], [-9.326, -3.828, 14.45], [-1.886, 1.275, 14.446], [-9.36, 1.284, 14.472], [-5.544, -6.366, 14.449], [-12.949, -6.372, 14.453], [-5.538, -1.269, 14.462], [-6.609, -8.968, 14.496], [-6.639, 1.33, 14.503], [-6.59, -3.81, 14.488], [-12.107, -3.826, 16.191], [-4.69, 1.301, 16.168], [-4.766, -3.805, 16.337], [-10.151, -1.248, 16.212], [-10.08, -6.333, 16.363], [-2.735, -1.278, 16.225], [-7.433, -5.079, 16.583], [0.036, -0.011, 16.729], [-7.468, 0.037, 16.58], [-7.418, -2.517, 16.588], [-7.432, -7.653, 16.555], [-7.434, 2.559, 16.772], [-5.191, -6.416, 16.927], [-12.55, -6.368, 16.928], [-5.205, -1.172, 16.953], [-9.648, -3.73, 16.939], [-2.232, 1.272, 16.911], [-9.691, 1.273, 16.986], [-6.502, 3.825, 19.437], [-13.69, 5.883, 18.984], [-11.249, 2.641, 18.912], [-15.976, 3.743, 18.945], [-14.044, 1.211, 19.072], [-11.3, -0.386, 19.072], [-18.474, 0.344, 19.043], [-15.846, -1.3, 18.973], [-13.6, -3.324, 18.932], [-18.535, -2.831, 19.078], [-9.231, 4.662, 19.028], [-13.201, 5.282, 21.775], [-11.315, 2.667, 21.79], [-9.303, -0.19, 21.65], [-14.677, 2.293, 21.729], [-12.689, -0.65, 21.671], [-10.534, -3.385, 21.648], [-16.012, -1.003, 21.823], [-13.995, -3.793, 21.789], [-19.391, -1.472, 21.778], [-17.248, -4.231, 21.666], [-7.985, 2.739, 21.745], [-13.489, 7.559, 24.247], [-11.462, 4.777, 24.247], [-9.435, 1.995, 24.247], [-14.84, 4.314, 24.247], [-12.813, 1.532, 24.247], [-10.786, -1.25, 24.247], [-16.191, 1.068, 24.247], [-14.164, -1.714, 24.247], [-12.138, -4.496, 24.247], [-17.542, -2.178, 24.247], [-15.516, -4.96, 24.247], [-7.612, 1.027, 26.946], [-13.016, 3.346, 26.946], [-10.99, 0.564, 26.946], [-16.394, 2.882, 26.946], [-14.368, 0.1, 26.946], [-12.341, -2.682, 26.946], [-17.746, -0.364, 26.946], [-15.719, -3.146, 26.946], [-13.692, -5.928, 26.946], [-11.665, 6.591, 26.946], [-9.638, 3.809, 26.946]]}, "structure_relaxed_by_DFT": {"cell_angstrom": [[-7.432, 5.1, 0.0], [-7.432, -10.201, 0.0], [0.0, 0.0, 32.446]], "elements": ["Si", "Si", "Si", "Si", "Si", "Si", "Ti", "Ti", "Ti", "Ti", "Ti", "Ti", "Ti", "Ti", "Ti", "Ti", "Ti", "Ti", "Si", "Si", "Si", "Ti", "Ti", "Ti", "Ti", "Ti", "Ti", "Si", "Si", "Si", "Ti", "Ti", "Ti", "Ti", "Ti", "Ti", "Ti", "Ti", "Ti", "Ti", "Ti", "Ti", "Si", "Si", "Si", "Si", "Si", "Si", "Si", "Si", "Si", "Si", "Si", "Si", "Ti", "Ti", "Ti", "Ti", "Ti", "Ti", "Ti", "Ti", "Ti", "Ti", "Ti", "Ti", "Si", "Si", "Si", "Ti", "Ti", "Ti", "Ti", "Ti", "Ti", "Si", "Si", "Si", "Ti", "Ti", "Ti", "Ti", "Ti", "Ti", "Ti", "Ti", "Ti", "Ti", "Ti", "Ti", "Si", "Si", "Si", "Si", "Si", "Si", "In", "In", "In", "In", "In", "In", "In", "In", "In", "In", "In", "In", "In", "In", "In", "In", "In", "In", "In", "In", "In", "In", "In", "In", "In", "In", "In", "In", "In", "In", "In", "In", "In", "In", "In", "In", "In", "In", "In", "In", "In", "In", "In", "In"], "positions_angstrom": [[-13.401, -3.827, 5.5], [-5.969, 1.273, 5.5], [-5.969, -3.827, 5.5], [-8.896, -1.276, 5.5], [-8.896, -6.376, 5.5], [-1.464, -1.276, 5.5], [-11.148, -5.102, 5.896], [-3.716, -0.001, 5.896], [-11.148, -0.001, 5.896], [-11.15, -2.551, 5.88], [-3.718, 2.549, 5.88], [-3.718, -2.551, 5.88], [-6.492, -6.379, 6.388], [-6.492, 3.821, 6.388], [-6.492, -1.279, 6.388], [-8.374, -3.824, 6.388], [-8.374, -8.924, 6.388], [-8.374, 1.277, 6.388], [-11.969, -1.28, 8.013], [-11.969, -6.38, 8.013], [-4.537, -1.28, 8.013], [-13.01, -3.828, 8.05], [-5.578, 1.273, 8.05], [-5.578, -3.828, 8.05], [-9.289, -1.273, 8.05], [-9.289, -6.374, 8.05], [-1.857, -1.273, 8.05], [-10.329, -3.822, 8.013], [-2.897, 1.278, 8.013], [-2.897, -3.822, 8.013], [-8.357, -3.824, 9.636], [-8.357, -8.924, 9.636], [-8.357, 1.276, 9.636], [-6.508, -6.376, 9.636], [-6.508, 3.825, 9.636], [-6.508, -1.275, 9.636], [-11.148, -5.1, 10.157], [-3.716, -0.0, 10.157], [-3.716, -5.1, 10.157], [-11.148, -2.55, 10.16], [-3.716, 2.55, 10.16], [-3.716, -2.55, 10.16], [-8.889, -1.275, 10.553], [-8.889, -6.375, 10.553], [-1.457, -1.275, 10.553], [-13.406, -3.825, 10.553], [-5.974, 1.275, 10.553], [-5.974, -3.825, 10.553], [-9.696, -3.826, 11.934], [-2.267, 1.274, 11.934], [-9.694, 1.276, 11.939], [-5.173, -6.372, 11.932], [-12.604, -6.372, 11.928], [-5.161, -1.27, 11.94], [-7.433, -5.096, 12.337], [-0.007, -0.003, 12.336], [-7.429, 0.007, 12.35], [-7.428, -2.547, 12.326], [-7.436, -7.651, 12.35], [-7.435, 2.556, 12.33], [-10.222, -1.276, 12.859], [-10.227, -6.375, 12.862], [-2.772, -1.272, 12.883], [-12.08, -3.819, 12.853], [-4.653, 1.278, 12.859], [-4.644, -3.822, 12.861], [-8.245, -1.288, 14.474], [-8.264, -6.356, 14.485], [-8.197, 3.813, 14.527], [-9.323, -3.83, 14.438], [-1.874, 1.276, 14.429], [-9.327, 1.277, 14.452], [-5.544, -6.369, 14.434], [-12.959, -6.37, 14.431], [-5.546, -1.263, 14.446], [-6.618, -8.972, 14.482], [-6.635, 1.336, 14.49], [-6.616, -3.806, 14.484], [-12.084, -3.826, 16.11], [-4.658, 1.304, 16.105], [-4.744, -3.819, 16.258], [-10.148, -1.268, 16.174], [-10.072, -6.342, 16.345], [-2.71, -1.287, 16.183], [-7.415, -5.08, 16.604], [0.054, -0.01, 16.716], [-7.434, 0.017, 16.566], [-7.403, -2.531, 16.628], [-7.416, -7.647, 16.557], [-7.409, 2.552, 16.757], [-5.175, -6.42, 16.921], [-12.538, -6.368, 16.9], [-5.164, -1.184, 16.94], [-9.644, -3.739, 16.935], [-2.21, 1.25, 16.901], [-9.675, 1.251, 16.963], [-6.476, 3.82, 19.429], [-13.611, 5.884, 18.935], [-11.205, 2.626, 18.836], [-15.953, 3.77, 18.966], [-13.96, 1.168, 19.102], [-11.266, -0.384, 19.014], [-18.458, 0.321, 18.984], [-15.842, -1.309, 18.969], [-13.585, -3.353, 18.914], [-18.502, -2.81, 19.0], [-9.207, 4.643, 19.033], [-13.185, 5.259, 21.707], [-11.298, 2.713, 21.729], [-9.358, -0.162, 21.606], [-14.674, 2.363, 21.686], [-12.721, -0.627, 21.61], [-10.54, -3.31, 21.573], [-16.069, -0.914, 21.771], [-14.022, -3.71, 21.757], [-19.402, -1.397, 21.729], [-17.218, -4.14, 21.599], [-7.957, 2.625, 21.653], [-13.49, 7.529, 24.169], [-11.463, 4.747, 24.169], [-9.436, 1.965, 24.169], [-14.841, 4.284, 24.169], [-12.814, 1.502, 24.169], [-10.787, -1.28, 24.169], [-16.192, 1.038, 24.169], [-14.165, -1.744, 24.169], [-12.139, -4.526, 24.169], [-17.544, -2.208, 24.169], [-15.517, -4.99, 24.169], [-7.613, 0.997, 26.869], [-13.018, 3.316, 26.869], [-10.991, 0.534, 26.869], [-16.396, 2.852, 26.869], [-14.369, 0.07, 26.869], [-12.342, -2.712, 26.869], [-17.747, -0.394, 26.869], [-15.72, -3.176, 26.869], [-13.693, -5.958, 26.869], [-11.666, 6.561, 26.869], [-9.64, 3.779, 26.869]]}, "work_of_adhesion_is_capped": "The calculated work to part is larger than the metal's own work of cohesion, so the work of adhesion is the latter. The work to part is the interface's, and a margin of under about 0.1 J/m² doesn't settle which would break first.", "notes_on_the_results": {"warnings": ["The first layer's atoms have moved sideways against one another by 1.0 Å in rms, so that layer has turned or rearranged under the rest of the film, and the results are for that structure. In PET-MAD this placing takes 1.57 J/m² to part, against a median of 1.55 for all 16."]}, "run_times": ["search of a film's placings with PET-MAD (140 atoms): 137 s on 16 vCPUs (AMD EPYC).", "r²SCAN+rVV10 relaxation of a slab, 5 runs (44 to 140 atoms): 29 to 374 s each on 16 vCPUs (AMD EPYC, Intel Xeon)."]}